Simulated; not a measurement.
{"formula": "Cd2OSe", "space_group": "I-42d", "property": "point defect", "of": {"defect": "Ce on Cd's site"}, "method": {"name": "HSE06 supercell at one k-point, with the atoms held where r²SCAN left them after a search in PBEsol, and corrected for its size", "program": "VASP 6.6.1, with our DFT code for the band gap and the permittivities, and pydefect 0.10.1 for the correction", "known_error": "Levels of a 4f shell weren't checked against measurement, but in r²SCAN Eu's lay 1.1 and 2.9 eV nearer the valence band, in two crystals, than an empirical model of spectra puts them."}, "notes": ["Charges from +2 to −2 were calculated, in a supercell of 48 atoms whose images lie 10.4 Å apart. There, at one mean-value k-point, away from Γ, VASP relaxed 19 defect structures with PBEsol, and then, with r²SCAN, the best at each charge that the defect held. A relaxation stops, often at its first step in the second functional, once it is predicted to gain under 4 meV more in the first or 8 meV in the second, and that gain is counted. One that runs out of steps may have up to 50 meV left. The size correction (after Kumagai and Oba) uses a static permittivity of 12.2 to 12.7 by axis, from our DFT code's perturbation theory with r²SCAN. That functional gives this crystal a direct gap of only 0.29 eV, so the permittivity is a rough one, from a coarse k-mesh that avoids the points of high symmetry.", "Where Ce has a partly filled d or f shell, its levels are less sure, since its structures and spins come from semilocal functionals, and a hybrid too can misplace such a shell. Spin–orbit coupling is left out, though it is strong in the f shell of Ce.", "Only the nearest neighbours are listed, so longer bonds may be left out.", "The remaining notes are on the crystal's structure and ground state.", "The gap of an oxide of Zn, Cd, In or tetravalent Sn in r²SCAN is often half the real one."], "caution": "Some of these results are doubtful; see the notes after them.", "values": {"host_band_gap_eV": 0.84, "stable_charges": [2, 1, 0], "further_charges_may_be_stable": true, "transition_levels": [{"charges": "+2/+1", "above_valence_band_eV": 0.41, "below_conduction_band_eV": 0.42}, {"charges": "+1/0", "above_valence_band_eV": null, "below_conduction_band_eV": null}]}, "structure": {"cell": {"a": 5.609, "c": 10.962}, "sites": [["Cd", "8d", 0.1815, 0.25, 0.125], ["O", "4a", 0, 0, 0], ["Se", "4b", 0, 0, 0.5]], "relaxed_in": "r²SCAN", "starting_structure": "a calculated one from the Alexandria database"}, "ground_state": {"method": "r²SCAN", "program": "our DFT code", "energy_above_hull_meV_per_atom": 84, "magnetic_order": "none"}, "notes_on_the_results": {"notes": ["VASP then ran HSE06 on three of the defect's structures and on the perfect cell, with the atoms held. Those are the states that were stable in r²SCAN or might become so, with any other spin that lay lowest in PBEsol but that neither of the two could hold, and the hybrid hasn't tested any other charge. The valence-band top is the perfect cell's highest level, moved by r²SCAN's step from its k-point to the true top, and the gap of 0.8 eV is HSE06's by our DFT code.", "As the Fermi level rises through the gap, the defect's charge goes from +2 to +1, then 0. (+2/+1) lies 0.41 eV above the valence-band top and 0.42 eV below the conduction-band bottom. (+1/0) isn't settled: at a charge of 0, a further electron may well be held like the one before it, but this method can't show by how much. It isn't known whether the defect can turn negative.", "Counting from the valence-band top, the study from r²SCAN's energies, in the same gap, has (+2/+1) at 0.42 eV; (+1/0) not settled. That study's energy at a charge of +1 isn't plain r²SCAN's, whose self-interaction tends to spread a carrier. The trapped electron's energy is taken from its orbital, as calculated in the same structure without that carrier.", "At a charge of +2, it has 2 O at 2.05 Å and 2 Se at 2.90 Å, where Cd had 2 O at 2.21 Å and 2 Se at 2.65 Å, and lies 0.6 Å off the site. At a charge of +1, with one unpaired electron and 97% of the atoms' spin on one Ce, it has 2 O at 2.19 Å and 2 Se at 2.91 to 2.94 Å, where Cd had 2 O at 2.21 Å and 2 Se at 2.65 Å, and lies 0.5 Å off the site.", "With self-interaction taken out, the study in r²SCAN traps an electron 0.42 eV from the conduction-band bottom, at a charge of +1. Methods can differ by half an eV or more on such a carrier, even on one structure."]}, "run_times": {"this_property": ["Our DFT code, r²SCAN single point (8 atoms, 75 k-points): 8 s on 4 vCPUs (Intel Xeon Platinum 8375C).", "Our DFT code, HSE06 single point (8 atoms, 5×5×5 k-mesh): 34 s on 16 vCPUs (AMD EPYC).", "Our DFT code, HSE06 single point with band energies (8 atoms, 5×5×5 k-mesh, bands at 3 k-points): 47 s on 16 vCPUs (AMD EPYC).", "Our DFT code, r²SCAN single point with band energies (8 atoms, 5×5×5 k-mesh, bands at 4 k-points): 7 s on 4 vCPUs (AMD EPYC).", "Our DFT code, r²SCAN DFPT permittivity and Born charges with their ground state (8 atoms, 75 k-points): 7.1 min on 4 vCPUs (Intel Xeon 6975P-C).", "Our DFT code, r²SCAN DFPT Γ-point phonons with their ground state (8 atoms, 75 k-points): 57 min on 4 vCPUs (Intel Xeon Platinum 8375C).", "pydefect, finite-size charge corrections, 24 runs: 2 to 3 s each on 4 vCPUs, summing to 51 s.", "Its runs, timed or not, include those on the perfect crystal, and the semilocal search for the defect's structures."]}}